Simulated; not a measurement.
{"step": "SiH3N(CH3)2* → N(CH3)2* + SiH3*", "face": "CoSi(100)", "about": "Part of a network of reactions for the thermal atomic layer deposition of CoSi on itself. The slab was cut from the crystal at rev-vdW-DF2's lattice (a = 4.419 Å), and is 7.5 Å thick, with its lowest 50% of atoms held and Co and Si outermost. In rev-vdW-DF2 it had the lowest surface energy, by only 1 to 3%, of 29 endings of 6 low-index faces that aren't polar, each in its smallest cell, at chemical potentials midway between those of the film's equilibria with its two neighbouring solids. In rev-vdW-DF2's tests of this slab with Cl, CO and an adatom, a finer k-mesh than the energies' moved an energy of adsorption by up to 0.008 eV (0.5%), a wider cell (where the site was the same) by 0.005 eV (0.3%), and more held layers by 0.01 eV (0.7%), where the percentages are of those energies' mean size. The clean slab has no moment in rev-vdW-DF2, but r²SCAN+rVV10 has a magnetic state that is 20 meV an atom lower, which isn't used.", "method": "Plane-wave PAW DFT in our DFT code. rev-vdW-DF2 made the structures and vibrations, from starts that learned potentials proposed, and r²SCAN+rVV10, optB88-vdW and RPBE are single points on those structures. optB88-vdW is close kin to rev-vdW-DF2, so their agreement shows little, and RPBE has no dispersion, so it binds large fragments too weakly. A star marks what is adsorbed. Each fragment is alone in its cell on a clean face, where a film that grows is crowded and rough. Energies are electronic, with no zero-point energy unless they say so. The slab is Co48Si48, with its lowest 48 atoms held, in a cell of 1.17 nm² by 25 Å, with a dipole correction. Its k-mesh is 2×2 shifted for structures and 3×3 for energies, which are extrapolated from a Gaussian smearing of 0.2 eV. Each energy had a search for lower electronic states. rev-vdW-DF2's also tested for a magnet, and the other methods have spin only where it found one. Wavenumbers are with the slab held still, so by the reduced mass the stretch of a bond to one of its atoms is too low, by up to about half where that atom is much the lighter. Reactants and products are each at their lowest found, and apart, from runs that aren't among those timed here. For a metal complex that any cycle doses, a whole silane, H2, O2, O3 and N2O, that is only among the forms in which it lands from the gas. Free molecules and solids were relaxed in rev-vdW-DF2 too, in cells and meshes of their own, and each method has one cutoff for them and the slab. Atoms count as bonded within 1.22 times the sum of their covalent radii plus 0.1 Å, and hollows of different stacking aren't told apart.", "search": "The learned potential PET-MAD began 18 scans and 40 guesses with the bonds half made, and refined the lowest, which it also tried at 24 other places. Another learned potential climbed from 32 copies of the lowest tops. DFT tried 3 of the lowest paths, and a lower one may exist. Moves between sites and conformers are taken to be faster than the step. One calculator jumped between all these structures, which is the likely cause of any warning on its trajectory's energy.", "known_errors": ["Against 15 barriers of small molecules on Ru, Rh, Ir and NiAl, derived from measurements (three are those of functionals that match molecular beams, one of them RPBE), the mean absolute error was 0.41 eV (46% of the mean size) in rev-vdW-DF2, 0.50 (55%) in r²SCAN+rVV10, 0.35 (39%) in optB88-vdW and 0.16 (18%) in RPBE. On average rev-vdW-DF2 put the 7 from the gas 0.56 eV (77%) too low, the 5 splittings on the surface 0.29 eV (31%) too low and the 3 recombinations 0.28 eV (22%) too high. In rev-vdW-DF2, 29 differences between them of over 0.2 eV (0.87 on average) were 58% off, and 86% had the right sign. So rev-vdW-DF2 missed our pass mark (0.2 eV and 25%, with differences under 50% off and 85% right in sign). RPBE met it. Trends between faces are barely tested. No measured case had a halogen, a precursor or a large ligand, or was on Mo or a silicide.", "A random 162 steps were searched again on PET-MAD alone, about three times as hard and from another seed. In rev-vdW-DF2 its top was over 0.1 eV lower (about 14% of a typical barrier) in 24, and that much higher in 11. Only 10 of the lower ones were converged saddles that lead to the products, and those were at most 0.5 eV lower.", "As a test of the program alone, VASP made r²SCAN+rVV10 single points on the same structures for 1099 steps of smaller fragments without spin. Its barriers differed from our DFT code's by a mean 0.004 eV (0.6% of their mean size), and by at most 0.03."], "outcome": "The top is a saddle that was converged on DFT's forces, with a negative curvature along its mode. DFT relaxations from its two sides gave the structures before and after it. Those could stop at 0.05 eV/Å, so either may be a shelf and no true minimum.", "top_above_the_reactants_eV": {"r²SCAN+rVV10": 1.12, "RPBE": 1.05}, "top_above_the_free_molecule_eV": {"r²SCAN+rVV10": -1.23, "optB88-vdW": -0.94, "RPBE": 0.24, "signs": "differ, but only by RPBE's"}, "reaction_energy_eV": {"rev-vdW-DF2": -0.02, "r²SCAN+rVV10": -0.06, "optB88-vdW": 0.06, "RPBE": -0.05, "range": "0.12 eV, of values near zero (0.12 eV without RPBE)", "signs": "differ"}, "rates": {"about": "By transition-state theory, at kT/h over the highest in free energy of the top and the two sides, with no tunnelling, diffusion or count of equivalent paths. Where two fragments meet, a constant is per site, and is to be multiplied by both coverages. The adsorbate's atoms vibrate harmonically on a rigid slab, with imaginary modes and those under 50 cm⁻¹ raised to that, which understates the entropy of what is loosely bound.", "°C": [200, 300, 400], "forward": {"rev-vdW-DF2_zero_point_change_to_the_top_eV": -0.05, "rev-vdW-DF2_prefactor_over_the_top_at_300_°C_per_s": "5.0e+12", "log10_rate_constant_per_s": {"rev-vdW-DF2": [2.3, 4.2, 5.5], "r²SCAN+rVV10": [1.3, 3.3, 4.7], "optB88-vdW": [2.2, 4.1, 5.4], "RPBE": [2.0, 3.9, 5.2], "range": [1.0, 0.9, 0.8], "range_without_RPBE": [1.0, 0.9, 0.8]}}, "backward": {"rev-vdW-DF2_zero_point_change_to_the_top_eV": -0.01, "rev-vdW-DF2_prefactor_over_the_top_at_300_°C_per_s": "8.1e+12", "log10_rate_constant_per_s": {"rev-vdW-DF2": [1.9, 3.9, 5.2], "r²SCAN+rVV10": [0.4, 2.6, 4.2], "optB88-vdW": [2.7, 4.5, 5.8], "RPBE": [1.3, 3.3, 4.8], "range": [2.3, 1.9, 1.6], "range_without_RPBE": [2.3, 1.9, 1.6]}}, "from_the_gas": {"about": "Of an ideal gas that is trapped at every collision, and then either leaves or takes this step, on 15 sites a nm².", "collisions_per_site_and_s_at_10_Pa": [9300.0, 8500.0, 7800.0], "log10_chance_per_collision": {"rev-vdW-DF2": [0.0, 0.0, 0.0], "r²SCAN+rVV10": [0.0, 0.0, 0.0], "optB88-vdW": [0.0, 0.0, 0.0], "RPBE": [-8.5, -7.9, -7.5], "range": [8.5, 7.9, 7.5], "range_without_RPBE": [0.0, 0.0, 0.0]}}}, "in_rev-vdW-DF2": {"apart": {"SiH3N(CH3)2*": "N to 1 Si; Si to 1 Co and 1 Si; H to 1 Co", "N(CH3)2*": "N to 1 Co and 1 Si", "SiH3*": "Si to 2 Co and 2 Si; H to 1 Co"}, "along_the_path": {"before": {"eV_against_the_top_on_the_structures_mesh": -1.04, "parting_N5–Si10_Å": 1.89, "bonded": "N to 1 Si; Si to 1 Co and 1 Si; H to 1 Co"}, "top": {"eV_against_the_top_on_the_structures_mesh": 0.0, "parting_N5–Si10_Å": 2.64, "bonded": "N to 1 Co and 1 Si; Si to 1 Co and 1 Si; H to 1 Co"}, "after": {"eV_against_the_top_on_the_structures_mesh": -0.67, "parting_N5–Si10_Å": 3.77, "bonded": "N to 1 Co and 1 Si; Si to 2 Co and 2 Si; H to 1 Co"}}, "at_the_top": {"bonds_to_the_slab_Å": {"N5–Si(s)": [1.98], "N5–Co(s)": [2.13], "Si10–Co(s)": [2.16], "Si10–Si(s)": [2.54], "H12–Co(s)": [1.61]}, "own_bonds_Å": {"C1–N5": 1.47, "N5–C6": 1.48, "Si10–H11": 1.5, "Si10–H12": 1.67, "Si10–H13": 1.49}, "bader_charge_e": -0.38, "bader_charges_e": {"C1": 0.3, "N5": -1.25, "C6": 0.29, "Si10": 1.93}, "work_function_eV": {"clean": 4.79, "with_it": 4.08}, "d_band_centre_of_the_bonded_atoms_when_clean_eV": -1.05, "largest_move_of_a_slab_atom_Å": 0.17, "wavenumbers_cm-1": "22i 66 89 129 196 229 240 265 303 331 337 362 458 483 611 706 864 928 1007 1068 1103 1109 1125 1191 1378 1398 1415 1422 1431 1442 1576 2120 2161 2893 2898 2947 2961 2980 3018"}}, "doubts": ["Some of these results are doubtful; see the notes after them."], "notes_on_the_results": {"doubts": ["On PET-MAD the molecule broke as it landed in 37 of 112 tries, so it probably also has a faster way to split than this one."]}, "run_times": ["a search for a fragment's poses with the learned potential PET-MAD (109 atoms): 1,378 s on 16 vCPUs (AMD EPYC).", "a search for a step's saddles with the learned potential PET-MAD (109 atoms): 2,637 s on 16 vCPUs (AMD EPYC).", "rev-vdW-DF2 search for a saddle and its ends in our DFT code, with the learned potential PET-MAD choosing the steps, 2 runs (109 atoms): 586 to 1,890 s each on 16 vCPUs (AMD EPYC).", "rev-vdW-DF2 relaxation of a slab in our DFT code (96 atoms): 26 s on 16 vCPUs (AMD EPYC).", "rev-vdW-DF2 single point on a slab in our DFT code, with a search for lower electronic states, 3 runs (96 to 109 atoms): 18 to 632 s each on 16 vCPUs (AMD EPYC).", "r²SCAN+rVV10 single point on a slab in our DFT code, with a search for lower electronic states, 2 runs (96 to 109 atoms): 173 to 233 s each on 16 vCPUs (AMD EPYC).", "optB88-vdW single point on a slab in our DFT code, with a search for lower electronic states, 2 runs (96 to 109 atoms): 42 to 89 s each on 16 vCPUs (AMD EPYC).", "RPBE single point on a slab in our DFT code, with a search for lower electronic states, 2 runs (96 to 109 atoms): 36 to 70 s each on 16 vCPUs (AMD EPYC, Intel Xeon).", "searches for saddles and their ends with a learned potential, and not DFT (109 atoms): 35 s on one shared H100.", "rev-vdW-DF2 force constants of an adsorbate by finite differences in our DFT code, 3 runs (109 atoms): 585 to 832 s each on 16 vCPUs (AMD EPYC)."]}